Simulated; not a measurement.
{"formula": "Cs4H2ClF", "space_group": "Imma", "property": "electric field gradients and quadrupole couplings", "method": {"name": "r²SCAN+rVV10", "program": "dft", "known_error": "In our tests on 74 crystals, 83 quadrupole couplings of various elements lay typically 10% from the measured ones, and within 25% four times in five, though small ones can be far off."}, "notes": ["The gradients are for atoms at rest. Vzz is the tensor's principal value of largest size. A coupling is the size of eQVzz/h, for the isotope's tabulated quadrupole moment Q (Stone, IAEA, INDC(NDS)-0833, 2021). A site's number counts its element's sites in the structure's order.", "Our tests had no ²H.", "The remaining notes are on the crystal's structure and ground state.", "The gap in r²SCAN+rVV10 is typically 20 to 30% too narrow, by our tests."], "structure": {"cell": {"a": 9.004, "b": 9.05, "c": 12.803}, "sites": [["Cs", "8h", 0, 0.0222, 0.2612], ["Cs", "8i", 0.2374, 0.25, 0.49], ["H", "4a", 0, 0, 0], ["H", "4c", 0.25, 0.25, 0.25], ["Cl", "4d", 0.25, 0.25, 0.75], ["F", "4b", 0, 0, 0.5]], "relaxed_in": "r²SCAN+rVV10", "starting_structure": "a calculated one from the Alexandria database"}, "values": {"sites": {"Cs1": {"Vzz_1e21_V_per_m2": 2.16, "asymmetry": 0.57, "isotope": "133Cs", "quadrupole_coupling_size_MHz": 0.179, "highest_NQR_line_MHz": 0.037}, "Cs2": {"Vzz_1e21_V_per_m2": -1.97, "asymmetry": 0.6, "isotope": "133Cs", "quadrupole_coupling_size_MHz": 0.164, "highest_NQR_line_MHz": 0.034}, "H1": {"Vzz_1e21_V_per_m2": -0.018, "asymmetry": 0.19, "isotope": "2H", "quadrupole_coupling_size_MHz": 0.0012, "highest_NQR_line_MHz": 0.001}, "H2": {"Vzz_1e21_V_per_m2": 0.025, "asymmetry": 0.03, "isotope": "2H", "quadrupole_coupling_size_MHz": 0.0017, "highest_NQR_line_MHz": 0.0013}, "Cl": {"Vzz_1e21_V_per_m2": -0.27, "asymmetry": 0.28, "Vzz_axis": "at 50° to its shortest bond (to Cs)", "isotope": "35Cl", "quadrupole_coupling_size_MHz": 0.539, "highest_NQR_line_MHz": 0.273}, "F": {"Vzz_1e21_V_per_m2": 0.179, "asymmetry": 0.69}}}, "ground_state": {"method": "r²SCAN+rVV10", "program": "dft", "energy_above_hull_meV_per_atom": 43, "magnetic_order": "none"}, "notes_on_the_results": {"notes": ["By Löwdin's projections, Cl's p orbital along the axis of Vzz holds 1.82 electrons, and the two across it 1.81 each on average. These counts move charge from anions to cations, so they compare only between sites with like neighbours, and to about 0.03 electron. In our tests an imbalance of under 0.2 electron followed the gradient poorly."]}, "run_times": {"this_property": ["r²SCAN+rVV10 single point with electric field gradients (16 atoms, 72 k-points): 14 s on 16 vCPUs (Intel Xeon).", "r²SCAN+rVV10 single point (16 atoms, 72 k-points): 9 s on 16 vCPUs (Intel Xeon).", "Together these used 6.1 vCPU-minutes."]}}